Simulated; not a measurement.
{"formula": "CsK2Ca2Cl7", "space_group": "I4/mmm", "property": "electric field gradients and quadrupole couplings", "method": {"name": "r²SCAN+rVV10", "program": "dft", "known_error": "In our tests on 74 crystals, 83 quadrupole couplings of various elements lay typically 10% from the measured ones, and within 25% four times in five, though small ones can be far off."}, "notes": ["The gradients are for atoms at rest. Vzz is the tensor's principal value of largest size. A coupling is the size of eQVzz/h, for the isotope's tabulated quadrupole moment Q (Stone, IAEA, INDC(NDS)-0833, 2021). A site's number counts its element's sites in the structure's order.", "The remaining notes are on the crystal's structure and ground state.", "The gap of a halide in r²SCAN+rVV10 is typically 25 to 35% too narrow, by our tests."], "values": {"sites": {"Cs": {"Vzz_1e21_V_per_m2": 1.42, "asymmetry": 0.0, "isotope": "133Cs", "quadrupole_coupling_size_MHz": 0.118, "highest_NQR_line_MHz": 0.025}, "K": {"Vzz_1e21_V_per_m2": -1.43, "asymmetry": 0.0, "isotope": "39K", "quadrupole_coupling_size_MHz": 2.08, "highest_NQR_line_MHz": 1.04}, "Ca": {"Vzz_1e21_V_per_m2": -0.52, "asymmetry": 0.0, "isotope": "43Ca", "quadrupole_coupling_size_MHz": 0.509, "highest_NQR_line_MHz": 0.109}, "Cl1": {"Vzz_1e21_V_per_m2": 3.16, "asymmetry": 0.0, "Vzz_axis": "along c (towards a neighbouring Ca)", "isotope": "35Cl", "quadrupole_coupling_size_MHz": 6.24, "highest_NQR_line_MHz": 3.12}, "Cl2": {"Vzz_1e21_V_per_m2": 1.15, "asymmetry": 0.0, "Vzz_axis": "along c (towards a neighbouring Ca)", "isotope": "35Cl", "quadrupole_coupling_size_MHz": 2.28, "highest_NQR_line_MHz": 1.14}, "Cl3": {"Vzz_1e21_V_per_m2": 2.36, "asymmetry": 0.66, "Vzz_axis": "at right angles to c (towards a neighbouring Ca)", "isotope": "35Cl", "quadrupole_coupling_size_MHz": 4.66, "highest_NQR_line_MHz": 2.49}}}, "structure": {"cell": {"a": 5.323, "c": 26.316}, "sites": [["Cs", "2a", 0, 0, 0], ["K", "4e", 0, 0, 0.1817], ["Ca", "4e", 0, 0, 0.3964], ["Cl", "2b", 0, 0, 0.5], ["Cl", "4e", 0, 0, 0.296], ["Cl", "8g", 0, 0.5, 0.101]], "relaxed_in": "r²SCAN+rVV10", "starting_structure": "a calculated one, made by putting other elements into a structure from the Materials Project or the Crystallography Open Database and relaxing it with the learned potential PET-OMat"}, "ground_state": {"method": "r²SCAN+rVV10", "program": "dft", "energy_above_hull_meV_per_atom": 34, "magnetic_order": "none"}, "notes_on_the_results": {"notes": ["By Löwdin's projections, Cl1's p orbital along the axis of Vzz holds 1.82 electrons, and the two across it 1.86 each on average; Cl2's p orbital along the axis of Vzz holds 1.86 electrons, and the two across it 1.92 each on average; Cl3's p orbital along the axis of Vzz holds 1.81 electrons, and the two across it 1.88 each on average. These counts move charge from anions to cations, so they compare only between sites with like neighbours, and to about 0.03 electron. In our tests an imbalance of under 0.2 electron followed the gradient poorly."]}, "run_times": {"this_property": ["r²SCAN+rVV10 single point with electric field gradients (12 atoms, 100 k-points): 25 s on 4 vCPUs (Intel Xeon).", "r²SCAN+rVV10 single point (12 atoms, 100 k-points): 39 s on 4 vCPUs (Intel Xeon).", "Together these used 4.3 vCPU-minutes."]}}